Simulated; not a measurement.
{"formula": "Zr2Cu5Zn5", "space_group": "Pmmm", "property": "relaxed structure and formation energy", "method": {"name": "r²SCAN", "program": "dft", "known_error": "On alloys and other crystals with few anions or none in our tests, it missed measured formation enthalpies by 0.05 eV per atom and volumes by 1.5% on average. Its competing phases and elements may have used any of our builds. Put on one zero, their energies agreed within 0.13 meV per atom in nine of ten, but about one magnetic run in fifty ended in another state."}, "notes": ["A learned potential took the relaxation's first steps, and DFT finished it. No distortion of lower symmetry was looked for, except any that an order of spins or orbitals brings, so the crystal may be unstable against one.", "The hull is built from a list of measured and predicted phases of these elements, in the same method. Most of those were relaxed by a learned potential and then loosely by DFT, which in a few left the potential's cell as it was.", "In our tests the cohesive energies of 22 transition metals missed by 0.4 eV per atom on average, and a compound carries its elements' errors in proportion.", "The states at the Fermi level are averaged over about 0.1 eV.", "A label such as Zr1 counts that element's sites, in the structure's order.", "The formation energy is relative to ω-Zr (lower in r²SCAN than its usual form), fcc Cu and hcp Zn.", "Our list of phases has no other structure of this formula, so none was compared."], "values": {"formation_energy_eV_per_atom": -0.222, "energy_above_hull_meV_per_atom": 4, "cohesive_energy_eV_per_atom": 3.41, "band_gap_eV": 0.0, "states_at_fermi_level_per_eV_per_atom": 0.33, "unenhanced_sommerfeld_coefficient_mJ_per_K2_per_mol_of_atoms": 0.77, "density_g_per_cm3": 7.98, "volume_Å3_per_atom": 14.34, "magnetic_order": "none", "dimensions_of_bonding": 3, "is_polar": false, "nearest_neighbours_Å": {"Cu–Zn": 2.42, "Zn–Zn": 2.46, "Cu–Cu": 2.49, "Zr–Cu": 2.83}, "neighbours": {"Zr1": "6 Cu (4 at 2.84 and 2 at 2.85 Å) and 12 Zn (4 at 3.21 and 8 at 3.23 Å)", "Zr2": "10 Cu (6 at 2.83 and 4 at 3.21 Å) and 8 Zn at 3.17 Å", "Cu1": "4 Zn at 2.42 Å, 4 Cu at 2.49 Å and 4 Zr at 3.21 Å [distorted icosahedron]", "Cu2": "5 Cu (2 at 2.49, 1 at 2.79 and 2 at 2.85 Å), 4 Zn at 2.49 Å and 3 Zr (2 at 2.83 and 1 at 2.85 Å)", "Cu3": "6 Zn (2 at 2.49 and 4 at 2.51 Å), 3 Cu (1 at 2.82 and 2 at 2.85 Å) and 3 Zr (1 at 2.83 and 2 at 2.84 Å)", "Zn1": "4 Zn at 2.49 Å, 4 Cu at 2.49 Å and 4 Zr at 3.21 Å [icosahedron]", "Zn2": "5 Cu (1 at 2.42, 2 at 2.49 and 2 at 2.51 Å), 3 Zn (1 at 2.46, 1 at 2.47 and 1 at 2.49 Å) and 4 Zr (2 at 3.17 and 2 at 3.23 Å) [distorted icosahedron]"}, "lowest_mixture_of_other_formulas": [{"formula": "Zr6Cu7Zn16", "space_group": "Fm-3m", "share_of_atoms": 0.617, "formation_energy_eV_per_atom": -0.281, "structure_is_from": "the Materials Project"}, {"formula": "ZrCu4Zn", "space_group": "F-43m", "share_of_atoms": 0.234, "formation_energy_eV_per_atom": -0.177, "structure_is_from": "Alexandria"}, {"formula": "Cu3Zn", "space_group": "Pm-3m", "share_of_atoms": 0.149, "formation_energy_eV_per_atom": -0.076, "structure_is_by_analogy": true}], "energy_above_that_mixture_meV_per_atom": 4}, "structure": {"cell": {"a": 4.115, "b": 4.93, "c": 8.479}, "sites": [["Zr", "1a", 0, 0, 0], ["Zr", "1g", 0, 0.5, 0.5], ["Cu", "1d", 0.5, 0, 0.5], ["Cu", "2q", 0, 0, 0.3356], ["Cu", "2r", 0, 0.5, 0.1663], ["Zn", "1f", 0.5, 0.5, 0], ["Zn", "4v", 0.5, 0.25, 0.2549]], "relaxed_in": "r²SCAN", "before_relaxation": {"source": "a calculated one from the Alexandria database", "space_group": "Pmmm", "cell": {"a": 4.171, "b": 4.977, "c": 8.593}, "sites": [["Zr", "1a", 0, 0, 0], ["Zr", "1g", 0, 0.5, 0.5], ["Cu", "1d", 0.5, 0, 0.5], ["Cu", "2q", 0, 0, 0.3356], ["Cu", "2r", 0, 0.5, 0.1665], ["Zn", "1f", 0.5, 0.5, 0], ["Zn", "4v", 0.5, 0.2502, 0.2551]]}}, "notes_on_the_results": {"notes": ["The relaxed crystal is itself among the listed phases, one from Alexandria.", "No lower state came from starting with parallel or opposed spins."]}, "run_times": {"relaxation_and_ground_state": ["The learned potential PET-MAD, first guess at the structure, which DFT may not use (12 atoms): 16 s on 4 vCPUs (AMD EPYC).", "r²SCAN single point, 8 runs (12 atoms): from 13 s (180 k-points, light settings) to 31 s (504 k-points) on 4 vCPUs (AMD EPYC), summing to 2.5 min.", "r²SCAN single point, 4 runs (24 atoms, spin-polarised, light settings): from 17 s (90 k-points) to 26 s (108 k-points) on 16 vCPUs (AMD EPYC), summing to 86 s.", "r²SCAN relaxation, 2 runs (12 atoms): 13 s (240 k-points, 5 steps) and 16 s (504 k-points, 4 steps) on 16 vCPUs (AMD EPYC).", "r²SCAN single point with band energies (12 atoms, 252 k-points, bands at 236 k-points): 13 s on 16 vCPUs (AMD EPYC).", "Together these used 45 vCPU-minutes."]}}